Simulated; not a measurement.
{"formula": "La5Mg4In", "space_group": "P4/mmm", "property": "orbital make-up of the electronic states", "method": {"name": "r²SCAN, with Löwdin's projections of the states", "program": "our DFT code", "known_error": "In our tests on 61 crystals, our DFT code and VASP agreed within 0.05 eV on a centre and 1 point on a share nine times in ten, but another choice of orbitals often changes a share by 10 to 60% of itself, and typically moves a centre by 0.1 eV, or by 0.3 for an early metal's d and 0.7 for a metal's p."}, "notes": ["Our DFT code projects the states on free atoms' orbitals, made orthogonal by Löwdin's method, and our own script averages over energy, so counts and shares are approximate.", "A shell's centre is the mean energy of the middle 80% of its filled states, over all its element's atoms, and its marks are the means around their 10% and 90% points. Its count includes its share of the bonds, so a formally empty shell has one too.", "Energies are from the Fermi level, and states are counted down to −12 eV, or −17 for La 5d, In 5s and In 5p. A shell may have gaps between its marks, so its centre is a mean and needn't be a level. Weight in a distant band can pull a mark far out, and the centre too.", "Densities of states are of both spins, and are converged to about 5%, except beside narrow peaks and in dips. Those at the Fermi level are averaged over about 0.1 eV, so beside a steep edge they take in its tail.", "The rest of the states lies in shells that aren't named, such as most elements' outer s, or in no orbital, as between the atoms. Most metals' empty p shells aren't projected on, so their neighbours' counts and shares take in part of that weight.", "The d shell of La is wide enough to take in part of the neighbours' states, so its weight in the filled states and at the Fermi level can be too high.", "The f shell of La is empty in the free atom, so its count is mixed in from other states, and its weight in the filled states and at the Fermi level depends much on the projection.", "These states are calculated without spin–orbit coupling, which would split In 5p."], "caution": "The crystal's structure or ground state is in some doubt; see the notes after the results.", "structure": {"cell": {"a": 3.982, "c": 19.841}, "sites": [["La", "1a", 0, 0, 0], ["La", "2g", 0, 0, 0.2019], ["La", "2g", 0, 0, 0.4024], ["Mg", "2h", 0.5, 0.5, 0.1008], ["Mg", "2h", 0.5, 0.5, 0.2996], ["In", "1d", 0.5, 0.5, 0.5]], "relaxed_in": "r²SCAN", "starting_structure": "a calculated one from the Alexandria database"}, "values": {"filled_shells": {"La 5d": {"electrons_per_atom": 2.6, "centre_eV": -1.14, "lower_mark_eV": -2.9, "upper_mark_eV": -0.2}, "La 4f": {"electrons_per_atom": 0.1, "centre_eV": -0.67, "lower_mark_eV": -2.0, "upper_mark_eV": -0.1}, "In 5s": {"electrons_per_atom": 1.2, "centre_eV": -5.35, "lower_mark_eV": -6.1, "upper_mark_eV": -3.7}, "In 5p": {"electrons_per_atom": 2.0, "centre_eV": -1.42, "lower_mark_eV": -3.2, "upper_mark_eV": -0.3}}, "states_at_the_fermi_level_per_eV_per_atom": 1.04, "mean_states_per_eV_per_atom_in_ranges_from_the_fermi_level": {"−1.5 to 0 eV": 0.92, "−0.3 to 0 eV": 1.07, "0 to 0.3 eV": 0.99, "0 to 1.5 eV": 1.07}, "shares_at_the_fermi_level_percent": {"La 5d": 71, "In 5p": 7, "La 4f": 6, "the rest": 16}, "states_at_the_fermi_level_per_eV_per_atom_of_its_element": {"La 5d": 1.49, "La 4f": 0.12, "In 5s": 0.035, "In 5p": 0.68}}, "ground_state": {"method": "r²SCAN", "program": "our DFT code", "energy_above_hull_meV_per_atom": 21, "magnetic_order": "ferrimagnetic", "kind_of_order_is_decided_in_this_method": false}, "notes_on_the_results": {"notes": ["Within 1.5 eV of the Fermi level the density of states, per eV and atom and averaged over about 0.1 eV, is highest (1.83) at +1.00 eV. Within 1.5 eV of the Fermi level it is lowest (0.28) at +0.55 eV.", "The remaining notes are on the crystal's structure and ground state.", "The magnetic order is undecided, since the lowest states are too close to rank with confidence. DFT often gives a metal weak moments that the real one lacks, so this one's may not be real."]}, "run_times": {"this_property": ["Our DFT code, r²SCAN single point with density of states (10 atoms, 243 k-points, 1,156-point k-mesh for the density of states, spin-polarised): 49 s on 16 vCPUs (AMD EPYC)."]}}